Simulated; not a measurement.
{"formula": "CuInTi4Se8", "space_group": "R3m", "property": "altermagnetism and spin splitting", "method": {"name": "r²SCAN", "program": "dft", "known_error": "Its classing of a given order agreed with a second analysis for all 137 antiferromagnets in our tests, so it is as sure as the calculated order and structure."}, "notes": ["The remaining notes are on the crystal's structure and ground state.", "r²SCAN can choose the wrong magnetic order, or give one to a crystal that really has none."], "caution": "The crystal's structure or ground state is in some doubt; see the notes after the results.", "structure": {"cell": {"a": 7.582, "c": 18.771}, "sites": [["Cu", "3a", 0, 0, 0], ["In", "3a", 0, 0, 0.2538], ["Ti", "3a", 0, 0, 0.6247], ["Ti", "9b", 0.1881, 0.8119, 0.4528], ["Se", "3a", 0, 0, 0.3904], ["Se", "3a", 0, 0, 0.8734], ["Se", "9b", 0.1613, 0.8387, 0.7044], ["Se", "9b", 0.1811, 0.8189, 0.1988]], "relaxed_in": "r²SCAN", "starting_structure": "a calculated one from the Open Quantum Materials Database"}, "values": {"is_altermagnet": false, "largest_spin_moment_within_a_sphere_μB": 0.78}, "ground_state": {"method": "r²SCAN", "program": "dft", "energy_above_hull_meV_per_atom": 12, "magnetic_order": "antiferromagnetic"}, "notes_on_the_results": {"notes": ["In the calculated order, spins are parallel out to 3.58 Å, and opposed in all of the Ti1–Ti2 pairs at 4.06 Å and in none of the Ti2–Ti2 pairs at 4.28 Å. An element's sites are numbered as they come in the structure. The real crystal's pattern can be another.", "It isn't an altermagnet, since a translation takes one spin's atoms to the other's, which makes the two spins' bands the same at every k-point. None of the orders that were searched is one.", "The remaining notes are on the crystal's structure and ground state.", "The crystal's relaxation began in space group F-43m with 14 atoms in the primitive cell, and didn't keep that symmetry.", "Without a U, the gap in r²SCAN of a compound with moments on an open d shell can be several times too narrow."]}}